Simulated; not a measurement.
{"formula": "Sr2AuN", "space_group": "Cmcm", "property": "Seebeck coefficient against doping and temperature", "of": {"carriers": "holes"}, "method": {"name": "Boltzmann equation at a constant relaxation time, on HSE06's bands with spin–orbit coupling, as our own script fitted them to its levels and r²SCAN's", "program": "The DFT code and BoltzTraP2 26.3.1", "known_error": "In our tests on five undoped semimetals at 300 K, it had the wrong sign in two, and missed the measured coefficients by 8 to 79 μV/K, while it gave another, Fe₂VAl, a false gap of about 1 eV. In later tests with the DFT code on ScAs and WSi₂, whose bands overlap by over 1 eV, it had the right signs, and missed their small coefficients by up to 7 μV/K. In our tests on 16 doped crystals with gaps under 1 eV in r²SCAN, it missed 66 measured coefficients by 20 μV/K in the median, and nine in ten by under 70."}, "notes": ["BoltzTraP2 interpolated the bands from 679 k-points that symmetry leaves distinct, and misses further points near the edges by about 3 meV.", "The undoped values hang on the gap, and the coefficient above all on the assumption that electrons and holes have the same relaxation time.", "Each mass is that of one parabolic band with as many holes and the same conductivity or Seebeck coefficient. Those are of the holes alone, and count the undoped crystal's own among them.", "While one sign of carrier conducts, the coefficient depends on how the relaxation time changes with energy, and not on its length. The second set of values has scattering in proportion to the density of states, which in doped crystals missed measurements by more, nearly always falling short, and sometimes had the wrong sign.", "Doping only moves the Fermi level in the static crystal's bands, which is crude at 10²¹ per cm³. Phonon drag and polarons are left out, and whether the crystal can be so doped or so heated isn't calculated."], "caution": "Some of these results are doubtful; see the notes after them.", "structure": {"cell": {"a": 3.751, "b": 19.083, "c": 5.252}, "sites": [["Sr", "4c", 0, 0.1003, 0.25], ["Sr", "4c", 0, 0.2854, 0.25], ["Au", "4c", 0, 0.4602, 0.25], ["N", "4c", 0, 0.6921, 0.25]], "relaxed_in": "r²SCAN", "starting_structure": "a measured one from the Crystallography Open Database"}, "values": {"net_doping_per_cm3": [1e+18, 1e+19, 1e+20, 1e+21], "seebeck_coefficient_microvolt_per_K": {"300 K": [0, 84, 152, 18], "600 K": [-28, -15, 82, 35], "900 K": [-32, -27, 16, 50]}, "seebeck_coefficient_with_scattering_by_density_of_states_microvolt_per_K": {"300 K": [-41, 12, 95, 22], "600 K": [-53, -45, 32, 32], "900 K": [-53, -50, -16, 33]}, "seebeck_coefficient_by_axis_microvolt_per_K": {"a": {"300 K": [52, 130, 145, 8], "600 K": [-56, -43, 66, 20], "900 K": [-74, -70, -25, 27]}, "b": {"300 K": [158, 193, 141, 18], "600 K": [88, 98, 145, 40], "900 K": [64, 68, 102, 64]}, "c": {"300 K": [-52, 32, 162, 26], "600 K": [1, 11, 95, 49], "900 K": [25, 28, 63, 69]}}, "conductivity_over_relaxation_time_1e18_per_ohm_m_s": {"300 K": [3.2, 3.4, 12, 59], "600 K": [13, 13, 15, 56], "900 K": [23, 23, 23, 52]}, "conductivity_over_relaxation_time_by_axis_1e18_per_ohm_m_s": {"a": {"300 K": [4.3, 5.0, 20, 83], "600 K": [21, 21, 23, 77], "900 K": [40, 39, 37, 69]}, "b": {"300 K": [0.23, 0.29, 1.2, 6.7], "600 K": [0.85, 0.87, 1.3, 6.1], "900 K": [1.5, 1.5, 1.8, 5.6]}, "c": {"300 K": [5.1, 4.9, 16, 88], "600 K": [17, 17, 20, 86], "900 K": [28, 28, 30, 82]}}, "undoped_seebeck_coefficient_microvolt_per_K": {"300 K": -10, "600 K": -29, "900 K": -32}, "undoped_seebeck_coefficient_with_scattering_by_density_of_states_microvolt_per_K": {"300 K": -47, "600 K": -54, "900 K": -53}, "undoped_seebeck_coefficient_by_axis_microvolt_per_K": {"a": {"300 K": 41, "600 K": -58, "900 K": -75}, "b": {"300 K": 152, "600 K": 87, "900 K": 63}, "c": {"300 K": -60, "600 K": 0, "900 K": 24}}, "undoped_conductivity_over_relaxation_time_1e18_per_ohm_m_s": {"300 K": 3.2, "600 K": 13, "900 K": 23}, "undoped_conductivity_over_relaxation_time_by_axis_1e18_per_ohm_m_s": {"a": {"300 K": 4.3, "600 K": 21, "900 K": 40}, "b": {"300 K": 0.22, "600 K": 0.85, "900 K": 1.5}, "c": {"300 K": 5.1, "600 K": 17, "900 K": 28}}, "undoped_carriers_of_each_sign_per_cm3": {"300 K": 1.1e+19, "600 K": 5.7e+19, "900 K": 1.2e+20}, "fermi_level_below_the_valence_band_top_eV": {"300 K": [-0.02, -0.01, 0.04, 0.24], "600 K": [-0.03, -0.03, 0.01, 0.24], "900 K": [-0.04, -0.04, 0.0, 0.23]}, "conductivity_mass_in_electron_masses": {"300 K": [0.21, 0.22, 0.24, 0.48], "600 K": [0.29, 0.29, 0.3, 0.5], "900 K": [0.36, 0.36, 0.37, 0.55]}, "seebeck_mass_in_electron_masses": {"300 K": [1.4, 1.4, 1.4, 0.59], "600 K": [1.2, 1.2, 1.2, 0.6], "900 K": [1.0, 1.0, 0.98, 0.64]}, "highest_power_factor_over_relaxation_time_1e10_W_per_m_K2_s": {"300 K": 28, "600 K": 27, "900 K": 21}, "doping_at_that_power_factor_per_cm3": {"300 K": 1e+20, "600 K": 3e+20, "900 K": 5e+20}, "seebeck_coefficient_at_that_power_factor_microvolt_per_K": {"300 K": 143, "600 K": 102, "900 K": 75}, "gap_of_these_bands_eV": 0.05}, "ground_state": {"method": "r²SCAN", "program": "dft", "energy_above_hull_meV_per_atom": 3, "magnetic_order": "none"}, "notes_on_the_results": {"notes": ["The bands are r²SCAN's, corrected by a fit to HSE06's own levels at 66 k-points. Near the edges the fit misses a point that is left out of it by about 26 meV, on average.", "The bands have a gap of 0.05 eV, against next to no gap or overlap in r²SCAN with spin–orbit coupling. A narrow gap or an overlap can change much with the method, and these results with it.", "Within 0.3 eV of their top, the valence bands have maxima at a point near k = (0.42, 1, 0.15) (4 valleys) and at a point near k = (0.44, 0, 0.14) (4 valleys, 0.03 eV lower). Here k is in the reciprocal axes of the conventional cell. Near the valence band's top the fit misses one of HSE06's own levels by 55 meV, so a valley there may be only the fit's, and the holes' masses and coefficients may be well off. Valleys with a barrier of under 15 meV between them count as one.", "If the real crystal has a gap, even HSE06 may leave it too narrow or closed, since the structure was relaxed without one, which can move the bonds that set it.", "The undoped crystal's own electrons and holes change the coefficient by 10 μV/K or more up to 10¹⁹ per cm³ at 300 K, up to 10²⁰ at 600 K and up to 10²⁰ at 900 K, and the second set's often at heavier doping and lower temperature too. Those values, of which some even have their sign reversed, hang on the gap, and on giving electrons and holes the same relaxation time.", "The values without an axis are for grains of all orientations side by side. It can conduct under 5% as well along b as it does at best, so the coefficient there is of little use, and a few carriers of the other sign can set it.", "The highest power factor is sought among the dopings of 10¹⁷ to 10²¹ per cm³ that give the coefficient the carriers' own sign, and leave the Fermi level within 0.5 eV of the gap. At 900 K its coefficient is under 100 μV/K in size, so the carriers' own conduction of heat would leave a poor thermoelectric.", "The remaining notes are on the crystal's structure and ground state.", "The ground state's bands, in r²SCAN, touch or overlap only slightly, and that functional can close a real gap."]}, "run_times": {"this_property": ["r²SCAN+SOC single point with band energies, 10 runs (8 atoms, 120 k-points): from 11 s (bands at 7 k-points) to 41 s (bands at 141 k-points) on 16 vCPUs (AMD EPYC), summing to 4.4 min.", "Gaussian-process model of a hybrid's correction to the bands, 5 runs: 3 to 5 s each on 4 vCPUs (AMD EPYC), summing to 18 s.", "HSE06+SOC single point with band energies, 4 runs (8 atoms, 36 k-points, light settings): from 88 s to 1.8 min (both of those: bands at 12 k-points) on 16 vCPUs (AMD EPYC), summing to 6.5 min.", "BoltzTraP2, band interpolation and Boltzmann transport (8 atoms, 7 bands, 679 irreducible k-points): 25 s on 4 vCPUs (AMD EPYC).", "BoltzTraP2, band interpolation and search for valleys (8 atoms, 7 bands, 679 irreducible k-points): 23 s on 4 vCPUs (AMD EPYC).", "Together these used 3.0 vCPU-hours."]}}